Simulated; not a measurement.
{"formula": "RbPb2LaCl8", "space_group": "Pmmm", "property": "Bader charges", "method": {"name": "r²SCAN+rVV10, with Bader's analysis of the density", "program": "our DFT code", "known_error": "In our tests on over 100 crystals, our DFT code's and VASP's mean charges of an element differed by 0.01 e in the median, and by about 0.3 e at most, in perchlorates, where our DFT code's match a calculation with all the electrons."}, "notes": ["A Bader charge is not an oxidation state: in a salt it's usually smaller, and in an alloy it also counts how the atoms share the space.", "Our own script averages the atoms' charges, and gives any maximum of the density on a bond between two like atoms of a non-metal or metalloid to those atoms.", "The values leave out spin–orbit coupling.", "The remaining notes are on the crystal's structure and ground state.", "Without spin–orbit coupling, the gap in r²SCAN+rVV10 of a halide of Tl or Pb is typically about 10% too narrow.", "With spin–orbit coupling a gap in r²SCAN+rVV10 is usually too narrow, so it needn't be nearer the real one than the gap without."], "caution": "The crystal's structure or ground state is in some doubt; see the notes after the results.", "values": {"mean_charges_e": {"Rb": 0.85, "Pb": 1.39, "La": 2.15, "Cl": -0.72}, "mean_basin_volumes_Å3": {"Rb": 24.8, "Pb": 24.1, "La": 20.7, "Cl": 30.5}}, "structure": {"cell": {"a": 5, "b": 7.106, "c": 9.829}, "sites": [["Rb", "1a", 0, 0, 0], ["Pb", "2t", 0.5, 0.5, 0.2367], ["La", "1c", 0, 0, 0.5], ["Cl", "2o", 0.5, 0.2697, 0], ["Cl", "2p", 0.5, 0.2296, 0.5], ["Cl", "4u", 0, 0.256, 0.2717]], "relaxed_in": "r²SCAN+rVV10", "starting_structure": "a calculated one from the Alexandria database"}, "ground_state": {"method": "r²SCAN+rVV10", "program": "our DFT code", "energy_above_hull_meV_per_atom": 57, "magnetic_order": "none"}, "notes_on_the_results": {"notes": ["The basins leave out 3% of the cell, where the density is under 0.001 electrons per bohr³.", "The remaining notes are on the crystal's structure and ground state.", "The crystal's relaxation moved far from the starting structure.", "The crystal's relaxation began in space group P2/m with 12 atoms in the primitive cell, and ended within 0.03 Å of the higher symmetry of space group Pmmm."]}, "run_times": {"this_property": ["Our DFT code, r²SCAN+rVV10 single point with Bader charges (12 atoms, 108 k-points): 16 s on 16 vCPUs (Intel Xeon)."]}}